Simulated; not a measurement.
{"formula": "MgMn2(PO4)2", "space_group": "P-1", "property": "phonon spectrum", "method": {"name": "harmonic phonons by finite displacements in r²SCAN+U", "program": "The DFT code for the forces and phonopy 4.13 for the interpolation, with our own scripts for the force constants and sums", "known_error": "In our tests of r²SCAN on magnetic insulators, mostly with a U, the highest optical frequency at Γ, without any longitudinal shift, was typically 1% from the measured one and at worst 35% (17 crystals), and the entropy, which lacks the spins' part, up to 22% too low (4)."}, "notes": ["The force constants are from frozen waves at 8 distinct wavevectors, on a superlattice that is at least 9 Å across.", "The LO–TO splitting is from Born charges and ε∞ found by perturbation theory with PBEsol+U, on the crystal as relaxed in PBEsol+U, with a U of 3.9 eV on Mn, so the longitudinal modes and the highest frequency are less sure than the rest.", "The optical frequencies at Γ are without the shift of the longitudinal modes.", "On a superlattice under 10 Å across the displacements may be off by 5% or more, since it has few of the long waves on which they rest.", "The sums over the modes are given whether or not the crystal survives to each temperature, and leave out anharmonicity, thermal expansion and the spins' part.", "An instability between the calculated wavevectors could be missed, as could a weak one to a uniform strain.", "The Debye temperature is that of a Debye spectrum with the same mean frequency, and can lie far from the usual one, which rests on the sound waves.", "The dispersion's lines are in the reciprocal axes of the conventional cell, and run from Γ up to the wave that doubles the primitive cell. A point with * is interpolated, which is least sure for the lowest branches, and can make a real mode imaginary. At ζ = 0 the longitudinal modes have their shift for that direction. On a superlattice under 10 Å across, a low mode with * can be off by half or more, as one was in our test of HfVGe.", "Wavevectors q are in the reciprocal axes of the conventional cell.", "The remaining notes are on the crystal's structure and ground state.", "In our tests on oxides of divalent Mn or Ni, the gap in r²SCAN with a U was mostly too narrow, by up to 1.8 eV.", "r²SCAN+U can choose the wrong magnetic order, or give one to a crystal that really has none."], "caution": "The crystal's structure or ground state is in some doubt; see the notes after the results.", "values": {"has_imaginary_modes": false, "highest_frequency_cm-1": 1135, "optical_frequencies_at_gamma_cm-1": [100, 130, 147, 176, 177, 186, 196, 201, 218, 236, 253, 272, 278, 298, 323, 325, 340, 405, 414, 457, 478, 512, 562, 563, 575, 590, 637, 649, 937, 945, 988, 997, 1025, 1027, 1042, 1047], "highest_longitudinal_frequency_at_gamma_cm-1": 1135, "frequencies_at_zone_boundary_cm-1": {"q = (0, 0, 1/2)": [45, 83, 95, 113, 127, 162, 175, 181, 183, 206, 210, 215, 242, 258, 262, 292, 305, 318, 323, 332, 415, 429, 456, 467, 522, 569, 572, 586, 592, 636, 647, 943, 944, 988, 1006, 1034, 1045, 1046, 1111], "q = (1/2, 0, 0)": [72, 99, 100, 118, 138, 150, 152, 173, 186, 196, 203, 220, 243, 244, 276, 282, 294, 294, 320, 332, 392, 459, 470, 500, 511, 550, 566, 581, 601, 637, 653, 946, 947, 994, 1005, 1013, 1053, 1055, 1104], "q = (1/2, 0, 1/2)": [74, 109, 120, 134, 138, 155, 165, 173, 179, 185, 210, 217, 224, 232, 279, 282, 299, 305, 305, 332, 401, 448, 454, 504, 506, 568, 572, 572, 604, 635, 646, 943, 951, 986, 986, 1043, 1060, 1076, 1085], "q = (1/2, 1/2, 1/2)": [78, 120, 135, 144, 144, 157, 166, 175, 183, 187, 203, 213, 237, 244, 257, 286, 291, 296, 301, 324, 417, 448, 465, 489, 500, 556, 565, 586, 607, 639, 643, 947, 948, 997, 1013, 1017, 1044, 1089, 1092], "q = (1/2, 1/2, 0)": [82, 92, 107, 130, 136, 138, 159, 161, 180, 195, 200, 220, 237, 255, 266, 290, 291, 304, 314, 337, 401, 443, 464, 487, 518, 555, 560, 582, 609, 638, 648, 939, 951, 999, 1008, 1013, 1039, 1082, 1102], "q = (0, 1/2, 1/2)": [82, 113, 124, 135, 136, 151, 157, 168, 179, 183, 211, 214, 244, 264, 272, 273, 284, 321, 329, 334, 413, 418, 468, 468, 525, 549, 561, 595, 599, 642, 649, 943, 946, 979, 986, 1018, 1030, 1082, 1125], "q = (0, 1/2, 0)": [88, 108, 112, 117, 148, 150, 160, 170, 176, 185, 201, 210, 247, 250, 257, 294, 305, 316, 330, 338, 401, 423, 472, 473, 508, 565, 567, 594, 595, 647, 648, 942, 944, 992, 1011, 1011, 1025, 1058, 1131]}, "dispersion_cm-1": {"(ζ, 0, 0)": {"ζ = 0": [0, 0, 0, 100, 130, 148, 177, 186, 196, 200, 214, 221, 248, 253, 272, 279, 320, 325, 340, 347, 405, 421, 468, 478, 513, 563, 570, 576, 590, 649, 653, 937, 945, 997, 1001, 1027, 1038, 1042, 1103], "ζ = 1/4*": [63, 70, 101, 109, 120, 157, 164, 179, 182, 202, 208, 215, 227, 256, 280, 281, 308, 318, 322, 338, 396, 441, 467, 494, 512, 553, 567, 580, 596, 643, 654, 941, 948, 994, 1004, 1018, 1046, 1049, 1104], "ζ = 1/2": [72, 99, 100, 118, 138, 150, 152, 173, 186, 196, 203, 220, 243, 244, 276, 282, 294, 294, 320, 332, 392, 459, 470, 500, 511, 550, 566, 581, 601, 637, 653, 946, 947, 994, 1005, 1013, 1053, 1055, 1104]}, "(0, ζ, 0)": {"ζ = 0": [0, 0, 0, 100, 130, 147, 177, 177, 186, 196, 211, 219, 253, 262, 272, 283, 308, 325, 340, 340, 405, 415, 460, 478, 514, 563, 569, 590, 596, 645, 649, 937, 945, 996, 997, 1027, 1034, 1042, 1125], "ζ = 1/4*": [51, 61, 92, 116, 138, 145, 168, 172, 178, 191, 210, 218, 243, 253, 274, 291, 305, 314, 339, 340, 402, 420, 465, 477, 511, 562, 571, 591, 595, 646, 649, 939, 945, 994, 1001, 1021, 1028, 1051, 1128], "ζ = 1/2": [88, 108, 112, 117, 148, 150, 160, 170, 176, 185, 201, 210, 247, 250, 257, 294, 305, 316, 330, 338, 401, 423, 472, 473, 508, 565, 567, 594, 595, 647, 648, 942, 944, 992, 1011, 1011, 1025, 1058, 1131]}, "(0, 0, ζ)": {"ζ = 0": [0, 0, 0, 100, 130, 147, 177, 181, 186, 196, 206, 224, 247, 253, 272, 280, 307, 325, 340, 360, 405, 420, 460, 478, 527, 563, 564, 586, 590, 637, 649, 939, 945, 997, 1007, 1027, 1042, 1046, 1107], "ζ = 1/4*": [30, 49, 84, 107, 121, 153, 174, 178, 190, 191, 207, 233, 242, 257, 267, 285, 308, 320, 332, 345, 415, 420, 457, 474, 524, 564, 571, 586, 591, 636, 648, 940, 945, 992, 1007, 1030, 1043, 1046, 1109], "ζ = 1/2": [45, 83, 95, 113, 127, 162, 175, 181, 183, 206, 210, 215, 242, 258, 262, 292, 305, 318, 323, 332, 415, 429, 456, 467, 522, 569, 572, 586, 592, 636, 647, 943, 944, 988, 1006, 1034, 1045, 1046, 1111]}}, "density_of_states": {"bin_width_cm-1": 100, "percent_of_modes": [4, 22, 17, 9, 10, 12, 6, 0, 0, 9, 10, 2]}, "mean_frequency_cm-1": 465, "mean_frequency_by_element_cm-1": {"Mg": 298, "Mn": 188, "P": 641, "O": 512}, "debye_temperature_of_the_mean_frequency_K": 893, "widest_gap_cm-1": 271, "branch_groups": [{"branches": 20, "range_cm-1": [0, 370], "kinetic_energy_percent": {"O": 49, "Mn": 29, "Mg": 11, "P": 11}}, {"branches": 5, "range_cm-1": [392, 532], "kinetic_energy_percent": {"O": 81, "Mg": 11}}, {"branches": 4, "range_cm-1": [546, 610], "kinetic_energy_percent": {"O": 77, "P": 17}}, {"branches": 2, "range_cm-1": [632, 666], "kinetic_energy_percent": {"O": 81, "P": 16}}, {"branches": 2, "range_cm-1": [937, 952], "kinetic_energy_percent": {"O": 98}}, {"branches": 6, "range_cm-1": [979, 1135], "kinetic_energy_percent": {"O": 57, "P": 43}}], "zero_point_energy_meV_per_atom": 86.5, "vibrational_free_energy_meV_per_atom": {"50 K": 86, "100 K": 85, "200 K": 77, "298 K": 63, "600 K": -13, "1000 K": -165}, "vibrational_entropy_J_per_K_mol_atoms": {"50 K": 0.9, "100 K": 4.0, "200 K": 10.9, "298 K": 16.9, "600 K": 30.5, "1000 K": 42.2}, "isochoric_heat_capacity_J_per_K_mol_atoms": {"50 K": 2.4, "100 K": 6.9, "200 K": 13.1, "298 K": 16.8, "600 K": 21.8, "1000 K": 23.7}, "isochoric_specific_heat_at_298_K_J_per_g_K": 0.672, "mean_on_site_force_constant_N_per_m": {"Mg": 164, "Mn": 144, "P": 1007, "O": 336}, "rms_displacement_along_one_axis_at_298_K_Å": {"Mg": 0.098, "Mn": 0.088, "P": 0.073, "O": 0.093}, "rms_displacement_along_one_axis_at_0_K_Å": {"Mg": 0.057, "Mn": 0.045, "P": 0.041, "O": 0.057}, "rms_displacement_by_axis_at_298_K_Å": {"Mg": {"a": 0.081, "b": 0.091, "c": 0.112}, "Mn": {"a": 0.099, "b": 0.089, "c": 0.079}, "P": {"a": 0.07, "b": 0.075, "c": 0.075}, "O": {"a": 0.092, "b": 0.093, "c": 0.095}}}, "structure": {"cell": {"a": 4.767, "b": 5.532, "c": 6.329, "alpha": 89.61, "beta": 83.91, "gamma": 71.16}, "sites": [["Mg", "1a", 0, 0, 0], ["Mn", "2i", 0.2734, 0.408, 0.2976], ["P", "2i", 0.3763, 0.2118, 0.7881], ["O", "2i", 0.1938, 0.2685, 0.0097], ["O", "2i", 0.2223, 0.4193, 0.6342], ["O", "2i", 0.3093, 0.7719, 0.1966], ["O", "2i", 0.3638, 0.9474, 0.7254]], "relaxed_in": "r²SCAN+U (U = 1.7 eV on Mn)", "starting_structure": "a calculated one from the Materials Project"}, "ground_state": {"method": "r²SCAN+U", "program": "dft", "energy_above_hull_meV_per_atom": 33, "magnetic_order": "antiferromagnetic"}, "notes_on_the_results": {"notes": ["The zone's boundary is listed only where a wave doubles the cell. The softest mode there has 37% of its kinetic energy on Mn, 36% on O and 18% on P, and moves the atoms mostly along b.", "The forces are those of its calculated antiferromagnetic order at 0 K.", "The remaining notes are on the crystal's structure and ground state.", "Learned potentials relaxed some other structures of this formula and put them higher, and DFT didn't calculate them, so one may still be lower."]}, "run_times": {"this_property": ["r²SCAN+U single point, 190 runs (spin-polarised): from 8 s (26 atoms, 48 k-points) to 79 s (52 atoms, 24 k-points) on 16 vCPUs, summing to 96 min.", "PBEsol+U single point (26 atoms, 36 k-points, spin-polarised): 22 s on 4 vCPUs (Intel Xeon Platinum 8259CL).", "PBEsol+U single point (26 atoms, 150 k-points, spin-polarised): 3 s on one H100 GPU.", "PBEsol+U relaxation (26 atoms, 36 k-points, spin-polarised, 6 steps): 72 s on 4 vCPUs (Intel Xeon Platinum 8488C).", "PBEsol+U single point with band energies, 2 runs (26 atoms, 150 k-points, spin-polarised): 24 s (bands at 145 k-points) and 38 s (bands at 22 k-points) on 16 vCPUs.", "PBEsol+U DFPT permittivity and Born charges with their ground state (26 atoms, 36 k-points, further k-points of its own for the field's response, spin-polarised): 6 s on one H100 GPU.", "phonopy, phonon spectrum and thermal properties from given force constants (13 atoms): 23 s on 4 vCPUs (Intel Xeon).", "phonopy, phonon density of states from given force constants (13 atoms): 10 s on 4 vCPUs (Intel Xeon).", "phonopy, phonon dispersion from given force constants (13 atoms): 1 s on 4 vCPUs (Intel Xeon).", "Together these used 26 vCPU-hours and 9 s of an H100."]}}